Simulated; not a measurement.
{"formula": "Cu13Fe2Ge2S16", "space_group": "P-43m", "property": "Bader charges", "method": {"name": "r²SCAN, with Bader's analysis of the density", "program": "our DFT code", "known_error": "In our tests on over 100 crystals, our DFT code's and VASP's mean charges of an element differed by 0.01 e in the median, and by about 0.3 e at most, in perchlorates, where our DFT code's match a calculation with all the electrons."}, "notes": ["Sites are numbered by element in the order of the structure's list, and are given only where an element's atoms differ by 0.05 e or more.", "A Bader charge is not an oxidation state: in a salt it's usually smaller, and in an alloy it also counts how the atoms share the space.", "Our own script averages the atoms' charges, and gives any maximum of the density on a bond between two like atoms of a non-metal or metalloid to those atoms.", "Electrons between the atoms, as in an electride, count as an atom's unless the density has a maximum there.", "The remaining notes are on the crystal's structure and ground state.", "r²SCAN can give a metal moments that are too large, or that the real one lacks, and can choose the wrong order."], "structure": {"cell": {"a": 10.497}, "sites": [["Cu", "1a", 0, 0, 0], ["Cu", "1b", 0.5, 0.5, 0.5], ["Cu", "6f", 0.2507, 0, 0], ["Cu", "6g", 0.2442, 0.5, 0.5], ["Cu", "12h", 0.2554, 0.5, 0], ["Fe", "4e", 0.2528, 0.2528, 0.2528], ["Ge", "4e", 0.7546, 0.7546, 0.7546], ["S", "4e", 0.1287, 0.1287, 0.1287], ["S", "4e", 0.6284, 0.6284, 0.6284], ["S", "12i", 0.1253, 0.1253, 0.6241], ["S", "12i", 0.3733, 0.3733, 0.1263]], "relaxed_in": "r²SCAN", "starting_structure": "a calculated one from the Materials Project"}, "values": {"mean_charges_e": {"Cu": 0.6, "Fe": 1.16, "Ge": 1.34, "S": -0.8}, "charges_of_unlike_sites_e": {"Cu1": 0.55, "Cu2": 0.55, "Cu3": 0.58, "Cu4": 0.6, "Cu5": 0.62, "S1": -0.84, "S2": -0.83, "S3": -0.78, "S4": -0.8}, "mean_basin_volumes_Å3": {"Cu": 12.8, "Fe": 11.8, "Ge": 13.4, "S": 22.6}}, "ground_state": {"method": "r²SCAN", "program": "our DFT code", "energy_above_hull_meV_per_atom": 31, "magnetic_order": "ferromagnetic"}, "run_times": {"this_property": ["Our DFT code, r²SCAN single point with Bader charges (66 atoms, 108 k-points, spin-polarised): 19 min on 16 vCPUs (Intel Xeon)."]}}